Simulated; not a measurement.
{"formula": "K2SrP4O12", "space_group": "I-4", "property": "electric field gradients and quadrupole couplings", "method": {"name": "r²SCAN", "program": "dft", "known_error": "In our tests on 74 crystals, 83 quadrupole couplings of various elements lay typically 10% from the measured ones, and within 25% four times in five, though small ones can be far off."}, "notes": ["The gradients are for atoms at rest. Vzz is the tensor's principal value of largest size. A coupling is the size of eQVzz/h, for the isotope's tabulated quadrupole moment Q (Stone, IAEA, INDC(NDS)-0833, 2021). A site's number counts its element's sites in the structure's order.", "The remaining notes are on the crystal's structure and ground state.", "The gap in r²SCAN is typically 20 to 30% too narrow, by our tests."], "values": {"sites": {"K": {"Vzz_1e21_V_per_m2": -2.16, "asymmetry": 0.16, "Vzz_axis": "at right angles to c", "isotope": "39K", "quadrupole_coupling_size_MHz": 3.15, "highest_NQR_line_MHz": 1.58}, "Sr": {"Vzz_1e21_V_per_m2": 0.28, "asymmetry": 0.0, "isotope": "87Sr", "quadrupole_coupling_size_MHz": 2.03, "highest_NQR_line_MHz": 0.338}, "P": {"Vzz_1e21_V_per_m2": -8.19, "asymmetry": 0.6}, "O1": {"Vzz_1e21_V_per_m2": 12.8, "asymmetry": 0.43, "isotope": "17O", "quadrupole_coupling_size_MHz": 7.94, "highest_NQR_line_MHz": 2.3}, "O2": {"Vzz_1e21_V_per_m2": 7.75, "asymmetry": 0.17, "isotope": "17O", "quadrupole_coupling_size_MHz": 4.8, "highest_NQR_line_MHz": 1.43}, "O3": {"Vzz_1e21_V_per_m2": 7.96, "asymmetry": 0.12, "isotope": "17O", "quadrupole_coupling_size_MHz": 4.93, "highest_NQR_line_MHz": 1.47}}}, "structure": {"cell": {"a": 7.441, "c": 10.166}, "sites": [["K", "4e", 0, 0, 0.1738], ["Sr", "2c", 0, 0.5, 0.25], ["P", "8g", 0.1585, 0.2193, 0.5338], ["O", "8g", 0.0535, 0.8045, 0.565], ["O", "8g", 0.1135, 0.6926, 0.0416], ["O", "8g", 0.1888, 0.752, 0.337]], "relaxed_in": "r²SCAN", "starting_structure": "a measured one from the Crystallography Open Database"}, "ground_state": {"method": "r²SCAN", "program": "dft", "energy_above_hull_meV_per_atom": 0, "magnetic_order": "none"}, "run_times": {"this_property": ["r²SCAN single point with electric field gradients (19 atoms, 5×5×5 k-mesh): 17 s on 4 vCPUs (AMD EPYC)."]}}